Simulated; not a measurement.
{"formula": "In3AsS3", "space_group": "Cm", "property": "spin–orbit splittings at the band edges", "method": {"name": "r²SCAN with spin–orbit coupling", "program": "dft", "known_error": "In our tests on 11 semiconductors with no atom heavier than tellurium, r²SCAN's split-off energies were typically 5% under the measured ones (in Carrier and Wei, arXiv:cond-mat/0403409), while its gaps are usually too narrow, and its spin splittings have had only one test against measurement (Sakano et al., arXiv:1205.3005)."}, "notes": ["The bands, and so the gap, were made self-consistent with spin–orbit coupling, with no atom moved.", "Coordinates of k are in the reciprocal axes of the conventional cell."], "caution": "The crystal's structure or ground state is in some doubt; see the notes after the results.", "structure": {"cell": {"a": 13.635, "b": 4.058, "c": 7.06, "beta": 101.59}, "sites": [["In", "2a", 0, 0, 0], ["In", "2a", 0.2192, 0, 0.7627], ["In", "2a", 0.4801, 0, 0.4857], ["As", "2a", 0.4142, 0, 0.8036], ["S", "2a", 0.1797, 0, 0.0798], ["S", "2a", 0.6669, 0, 0.5459], ["S", "2a", 0.917, 0, 0.2902]], "relaxed_in": "r²SCAN+rVV10", "starting_structure": "a calculated one, made by putting other elements into a structure from the Materials Project or the Crystallography Open Database and relaxing it with the learned potential PET-OMat"}, "values": {"r²SCAN_gap_without_the_coupling_eV": 0.78, "r²SCAN_gap_with_the_coupling_eV": 0.78, "valence_top_at": "near k = (0.89, 0, −0.11)", "conduction_bottom_at": "Γ", "valence_spin_splitting_meV": 2, "valence_spin_splitting_coefficient_α_eV_Å": "under 0.05", "conduction_spin_splitting_meV": 0, "conduction_spin_splitting_coefficient_α_eV_Å": 0.08}, "ground_state": {"method": "r²SCAN+rVV10", "program": "dft", "energy_above_hull_meV_per_atom": 73, "magnetic_order": "none"}, "notes_on_the_results": {"notes": ["Without the coupling, neither edge is a threefold level that lies clear of the other bands, so no split-off energy is given.", "Spins at the valence edge: the band's two branches lie 1.9 meV apart. The edge lies 0.123 Å⁻¹ from the zone-boundary point k = (1, 0, 0), where time reversal makes them meet, and under 1 meV higher than the band there. Near that point they have no splitting that is linear in k, or one with a coefficient under 0.05 eV Å.", "Spins at the conduction edge: the band's two branches lie within 1 meV of each other. Near Γ they part by 2αk, with a linear coefficient α of 0.08 eV Å along [0 1 0] and next to nothing across it. The spins mix Rashba's pattern with Dresselhaus's. Their component along any one axis makes up at most 88% of their squared length, with each direction of k weighted by its splitting squared. By the same measure, Rashba's pattern makes up 82%.", "The remaining notes are on the crystal's structure and ground state.", "At its size, the gap in r²SCAN+rVV10 is typically 20 to 40% too narrow, by our tests, and can be under half the real one."]}, "run_times": {"this_property": ["r²SCAN single point, 2 runs (7 atoms): 7 s (60 k-points) and 16 s (225 k-points) on 4 vCPUs (AMD EPYC).", "r²SCAN single point with band energies (7 atoms, 128 k-points, bands at 181 k-points): 12 s on 16 vCPUs (AMD EPYC).", "r²SCAN single point with band energies (7 atoms, 128 k-points, bands at 16 k-points): 18 s on 4 vCPUs (AMD EPYC).", "r²SCAN+SOC single point with band energies (7 atoms, 80 k-points, with a search for the band edges over many further k-points): 27 s on 16 vCPUs (AMD EPYC).", "Together these used 13 vCPU-minutes."]}}